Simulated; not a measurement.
{"property": "capture of carriers at a defect's level", "host": "SiGe, ordered as zinc blende (the real alloy is random)", "formula": "SiGe", "space_group": "F-43m", "defect": "P on a site of Ge next to Sb on a site of Si", "symbol": "P_Ge–Sb_Si", "level": "(+2/+1)", "series": ["Capture at the levels of P_Ge–Sb_Si in SiGe, ordered as zinc blende (the real alloy is random)", "Capture at the (+2/+1) level of P_Ge in SiGe, ordered as zinc blende (the real alloy is random), alone and with a neighbouring defect", "Capture at the (+2/+1) level of Sb_Si in SiGe, ordered as zinc blende (the real alloy is random), alone and with a neighbouring defect"], "method": "Every value is calculated by DFT, and not measured, in our plane-wave PAW DFT code. Each is under its method's name: the screened hybrid HSE06; DD-r²SCAN, which is r²SCAN with a share of 1/ε∞ = 0.081 of unscreened exact exchange; the middle-range hybrid HISS; or plain r²SCAN, whose gap is too narrow. The cell has 216 sites, on r²SCAN's lattice, with a shifted 2×2×2 k-mesh and smooth cutoffs centred on 360 eV (HSE06 and HISS) and 390 eV (DD-r²SCAN and r²SCAN). The defect's runs and the band edges take large frozen cores for Ge. Each charge's start came from a search of many sites, shapes and spins in r²SCAN and HSE06, on an earlier build. HSE06 relaxed those starts. To find two states that a downhill path joins, one charge's structure is then given the other charge and relaxed. Each method relaxed both states at those spins, and followed each along the line through the minima, with closed shells kept unpolarised. Lower electronic states were searched for at both minima's structures, and not at the other points. The points take a looser SCF tolerance than the default, which moved a test's energy by under 0.2 meV. Where the carrier leaves its orbital on the defect, the difference of the two curves is extended as a straight line. Levels have Kumagai and Oba's correction (Phys. Rev. B 89, 195205), and count from that method's own band edges. Cross-sections follow Alkauskas, Yan and Van de Walle (Phys. Rev. B 90, 075202), on each method's anharmonic curves. All take HSE06's electron–phonon coupling with the bands within 26 meV of the edge, uncorrected for the cell's charge, and a point charge's Sommerfeld factor at HSE06's harmonic mean mass. That analysis is by our own code. There is no spin–orbit coupling, dispersion term, vibrational entropy or narrowing of the gap by vibrations.", "lab_check": {"result": "This kind missed most of the marks that were set before it was compared with measurements. Only its levels passed. The figures are HSE06's, mostly for Si, Ge and GaN, and no gate oxide or silicon nitride was checked.", "levels": "Passed in HSE06 and DD-r²SCAN, and missed in the other two. 55 of 57 were found, and missed by 0.13 eV on average (10% of the gap), and by up to 0.67. DD-r²SCAN's missed by 0.13, HISS's by 0.18 and r²SCAN's by 0.28. Differences within a host missed by 0.14 eV, which is 90% of their mean size, though those over 0.2 eV had the right sign in 93% of pairs. The only three in oxides (Ga₂O₃ and ZnO) were all about 0.4 eV too shallow (34 to 71% of their depth). HSE06's gaps of GaN and AlN are 8% too narrow, and the other hybrids' 5 to 16% too wide. Oxides' gaps may be further off.", "relaxation_energies": "Missed. 20 were too large by 0.17 eV on average (53% of the measured mean), as an offset and not a factor, and the other hybrids' were larger still. In GaN about 0.07 eV of that comes from how the measured ones are defined. Changes within a host were good to 28%, and those over 0.1 eV had the right sign in 96% of pairs. Ten phonon energies were 37% too low, largely as they leave out the ions beyond the cell.", "light": "Missed. All 16 energies were too low, by 0.45 eV on average (17%; DD-r²SCAN's missed by 12% and HISS's by 11%) and by up to 1.3 in ZnO, though changes over 0.2 eV within a host all had the right sign. Ten widths in GaN were within 11% on average, but their order was unreliable.", "cross_sections": "Missed badly. 30 of 44 got a value. The 16 that release under three times their relaxation energy were off by a median factor of 10, and by up to 10⁵. The other 14 were off by a median factor of about 6,000, and by up to 10¹⁰ or more, nearly all too low, as were all 7 at attractive centres.", "barriers": "Missed. The cross-sections' own had a value for only 11, which missed by 0.02 eV on average, or as much as their size. Of the 16 classical barriers on the curves, 8 were under 0.1 eV, and the rest were 0.12 to 2.3 eV. So a high barrier or a small cross-section here doesn't show that the real capture is slow."}, "known_error": "A random sample, of 69 levels of 25 defects, was repeated in HSE06 in a cell about twice as large, at one k-point. In gaps over 2 eV the levels moved by 0.3% of the gap on average, the relaxation energies by 1.5% of their mean and the barriers by 5% of theirs. In narrower gaps those were 1.3%, 7% and 27%, the last mostly in a few cases. Cross-sections typically moved under twofold, but at worst by over 10⁵ (in Ge). By the later, fuller set of those repeats, about one in nine distances between the minima, and one in seven Huang–Rhys factors, moved by 10% or more. Searching 26 crossings in all coordinates changed their barriers by about 20% of their mean, and lowered 5 by over 0.1 eV. In a small cell, VASP's HSE06 repeated 172 sums of the two relaxation energies to 0.3% of their mean in the wider gaps, and to 0.5% in the narrower. In one more it ended in another electronic state, and was 55% higher. A barrier that rests on an extended curve is rough. Searching 61 defects again, with three times the random moves, found a lower state at 7 of their 183 stable charges (4%).", "definitions": "Q is the mass-weighted distance along the straight line from the higher charge's minimum (x = 0) to the lower's (x = 1). A charge's relaxation energy is its energy at the other's structure above its own minimum. Its phonon energy is from the cell's curvature along Q about that minimum, and its Huang–Rhys factor counts the phonons in its relaxation. A barrier on the curves is the least classical energy at which the two states meet, with the carrier at its band's edge. Tunnelling or a crossing off the line can make a real activation energy far lower, and a repulsive centre's field adds to it. Marcus's is (released − λ)²/4λ, for the mean relaxation energy λ, where the two are within twofold. A capture is inverted if it releases more than the final charge's relaxation energy. Light's energies are vertical ones, between the level and that band's edge. They're given where they lie in the gap and both charges keep the carrier on the defect, and don't show that it glows. A width is at half height, for a Gaussian. It takes one vibration along the line for all those in the cell, and so is narrower than they would give wherever soft and stiff ones both take part. A cross-section is for direct capture by many phonons alone, into one final structure, and is the coefficient over √(3kT/m), with the density-of-states mass. It leaves out capture through excited or hydrogen-like states, other vibrations, Auger capture and light, so a real one can be far larger. The carrier is taken to be in its band, though many oxides trap holes by themselves. A host's atom between the sites, with an empty site beside it, has sometimes just swung aside by about 1 Å, with its bonds whole. A small v is a vacancy.", "notes_with_values_in_HSE06_unless_they_name_another_method": ["Some of these results are doubtful; see the notes after them."], "band_gap_eV": {"HSE06": 1.09, "DD-r²SCAN": 1.1, "HISS": 1.35, "r²SCAN": 0.77}, "level_above_valence_band_eV": {"HSE06": 0.57, "DD-r²SCAN": 0.48, "HISS": 0.76, "r²SCAN": 0.3}, "distance_between_the_minima_u½Å": {"HSE06": 2.06, "DD-r²SCAN": 2.12, "HISS": 2.14, "r²SCAN": 2.02}, "longest_move_of_an_atom_Å": {"HSE06": 0.22, "DD-r²SCAN": 0.23, "HISS": 0.23, "r²SCAN": 0.22}, "states": [{"charge": 2, "net_spin_μB": 0, "structure_in_HSE06": "One P lies on a 4-fold site of Ge, with 3 Si at 2.35 Å and 1 Sb at 2.55 Å. One Sb lies on a 4-fold site of Si, with 1 P at 2.55 Å and 3 Ge at 2.63 Å. Those two atoms are 2.55 Å apart.", "relaxation_energy_eV": {"HSE06": 0.28, "DD-r²SCAN": 0.29, "HISS": 0.34, "r²SCAN": 0.25}, "phonon_energy_meV": {"HSE06": 25, "DD-r²SCAN": 25, "HISS": 28, "r²SCAN": 24}, "Huang_Rhys_factor": {"HSE06": 11.0, "DD-r²SCAN": 11.0, "HISS": 12.0, "r²SCAN": 10.0}}, {"charge": 1, "net_spin_μB": 1, "structure_in_HSE06": "One P lies 0.38 Å from a 4-fold site of Ge, with 3 Si at 2.29 Å and 1 Sb at 2.78 Å. One Sb lies on a 4-fold site of Si, with 3 Ge at 2.61 Å and 1 P at 2.78 Å. Those two atoms are 2.78 Å apart.", "relaxation_energy_eV": {"HSE06": 0.19, "DD-r²SCAN": 0.21, "HISS": 0.25, "r²SCAN": 0.17}, "phonon_energy_meV": {"HSE06": 20, "DD-r²SCAN": 20, "HISS": 21, "r²SCAN": 19}, "Huang_Rhys_factor": {"HSE06": 9.9, "DD-r²SCAN": 11.0, "HISS": 12.0, "r²SCAN": 8.8}}], "electron_capture": {"reaction": "P_Ge–Sb_Si(+2) + e⁻ → P_Ge–Sb_Si(+1)", "centre": "attractive", "energy_released_eV": {"HSE06": 0.52, "DD-r²SCAN": 0.61, "HISS": 0.59, "r²SCAN": 0.47}, "barrier_rests_on_an_extended_curve_in": "HSE06, DD-r²SCAN, HISS and r²SCAN", "barrier_on_the_curves_eV": {"HSE06": 0.28, "DD-r²SCAN": 0.38, "HISS": 0.25, "r²SCAN": "0.2 to 0.3, by where the extension begins"}, "Marcus's_barrier_eV": {"HSE06": 0.09, "DD-r²SCAN": 0.13, "HISS": 0.07, "r²SCAN": 0.08}, "emitted_light_eV": {"HSE06": 0.33, "DD-r²SCAN": 0.4, "HISS": 0.34, "r²SCAN": 0.3}, "its_width_at_0_K_eV": {"HSE06": 0.12, "DD-r²SCAN": 0.13, "HISS": 0.15, "r²SCAN": 0.1}, "absorbed_light_that_frees_the_carrier_eV": {"HSE06": 0.8, "DD-r²SCAN": 0.9, "HISS": 0.94, "r²SCAN": 0.72}, "doubts_on_the_cross_section": "An attractive centre often captures much faster through its hydrogen-like states.", "direct_multiphonon_cross_section_at_300_K_cm²": {"HSE06": 2.2e-15, "DD-r²SCAN": 3e-16, "HISS": 4.7e-15}, "its_range_among_the_hybrids_in_decades": 1.2, "in_HSE06": {"coupling_eV_per_u½Å": 0.047, "coupling_taken_at": "P_Ge–Sb_Si(+1)", "Sommerfeld_factor_at_300_K": 13.0, "coefficient_at_300_K_cm³_per_s": 4.6e-08, "cross_section_cm²": {"150 K": 5.1e-16, "450 K": 6.6e-15}, "its_activation_energy_near_300_K_eV": 0.07}}, "hole_capture": {"reaction": "P_Ge–Sb_Si(+1) + h⁺ → P_Ge–Sb_Si(+2)", "centre": "repulsive", "energy_released_eV": {"HSE06": 0.57, "DD-r²SCAN": 0.48, "HISS": 0.76, "r²SCAN": 0.3}, "barrier_rests_on_an_extended_curve_in": "r²SCAN", "barrier_on_the_curves_eV": {"HSE06": 0.07, "DD-r²SCAN": 0.03, "HISS": 0.11, "r²SCAN": 0.0}, "Marcus's_barrier_eV": {"HSE06": 0.12, "DD-r²SCAN": 0.05, "HISS": 0.18, "r²SCAN": 0.01}, "emitted_light_eV": {"HSE06": 0.29, "DD-r²SCAN": 0.2, "HISS": 0.41, "r²SCAN": 0.06}, "its_width_at_0_K_eV": {"HSE06": 0.19, "HISS": 0.22}, "absorbed_light_that_frees_the_carrier_eV": {"HSE06": 0.76, "DD-r²SCAN": 0.7, "HISS": 1.01, "r²SCAN": 0.47}, "doubts_on_the_cross_section": "With the coupling at P_Ge–Sb_Si(+1) instead, HSE06 gives 4.2e-20 cm².", "direct_multiphonon_cross_section_at_300_K_cm²": {"HSE06": 6e-18, "DD-r²SCAN": 1.8e-17, "HISS": 1.4e-18, "r²SCAN": 2.9e-17}, "its_range_among_the_hybrids_in_decades": 1.1, "in_HSE06": {"coupling_eV_per_u½Å": 0.0031, "coupling_taken_at": "P_Ge–Sb_Si(+2)", "Sommerfeld_factor_at_300_K": 0.082, "coefficient_at_300_K_cm³_per_s": 1e-10, "cross_section_cm²": {"150 K": 8.7e-19, "450 K": 1.3e-17}, "its_activation_energy_near_300_K_eV": 0.06}}, "agreement_between_methods": {"the_level_lies": {"in the gap's upper half": "HSE06 and HISS", "in the gap's lower half": "DD-r²SCAN and r²SCAN"}, "the_lower_barrier_on_the_curves_is": {"the hole's": "HSE06, DD-r²SCAN and HISS"}, "the_electron's_capture_is": {"inverted": "HSE06, DD-r²SCAN, HISS and r²SCAN"}, "the_hole's_capture_is": {"inverted": "HSE06, DD-r²SCAN, HISS and r²SCAN"}, "range_of_λ_among_the_hybrids_as_percent_of_its_mean": 24}, "atoms_in_HSE06": {"orbital_that_takes_the_carrier": "By Löwdin's projections at x = 0.5 and one k-point, which can make like atoms differ, it has 26% on Sb1 (mostly p) and 22% on P1 (mostly p), and 10% on the half of the atoms that is furthest from the defect.", "bonds_and_near_distances_that_change_most_Å_from_+2_to_+1": ["P1–Sb1 2.554 → 2.778", "Si3–P1 2.346 → 2.288", "Si1–P1 2.346 → 2.288", "Si2–P1 2.346 → 2.288", "Ge2–Si4 2.403 → 2.377", "Si5–Ge3 2.403 → 2.377"], "columns": "atom | place at x = 0, in Å from the defect's middle | move to x = 1, in Å | moments at x = 0 and 1, in μB", "nearest_atoms": ["P1 | 0.74 0.74 -0.74 | 0.12 0.12 -0.12 | 0.00 0.24", "Sb1 | -0.74 -0.74 0.74 | 0.00 0.00 0.00 | 0.00 0.22", "Si1 | -0.72 2.04 -2.04 | 0.05 0.03 -0.03 | 0.00 0.02", "Si2 | 2.04 -0.72 -2.04 | 0.03 0.05 -0.03 | 0.00 0.02", "Si3 | 2.04 2.04 0.72 | 0.03 0.03 -0.05 | 0.00 0.02", "Ge1 | -2.25 0.79 2.25 | -0.01 -0.06 0.01 | 0.00 0.04", "Ge2 | 0.79 -2.25 2.25 | -0.06 -0.01 0.01 | 0.00 0.04", "Ge3 | -2.25 -2.25 -0.79 | -0.01 -0.01 0.06 | 0.00 0.04", "Si4 | -0.77 -3.55 3.55 | -0.01 -0.02 0.02 | 0.00 0.02", "Si5 | -3.55 -3.55 0.77 | -0.02 -0.02 0.01 | 0.00 0.02"]}, "curves_in_HSE06": {"columns": "x | Q in u½Å | the cell's energy in eV above its own minimum, of P_Ge–Sb_Si(+2) | of P_Ge–Sb_Si(+1). Brackets mark a point that the curve leaves out, as one charge's electrons are changing their state there or before it, and a dash one that wasn't obtained.", "points": ["-2.26 | -4.64 | 2.658 | –", "-1.77 | -3.63 | 1.448 | –", "-1.25 | -2.57 | 0.643 | (0.993)", "-0.68 | -1.39 | 0.169 | (0.504)", "0.00 | 0.00 | 0.000 | 0.194", "0.25 | 0.51 | 0.019 | 0.110", "0.50 | 1.03 | 0.075 | 0.049", "0.75 | 1.54 | 0.162 | 0.012", "1.00 | 2.06 | 0.276 | 0.000", "1.84 | 3.79 | 0.825 | 0.133", "2.82 | 5.79 | (1.635) | 0.569", "3.94 | 8.10 | (2.452) | 1.350", "5.32 | 10.92 | – | 2.353"]}, "host_crystal": {"primitive_cell_Å": ["2.7734 -2.7734 0.0000", "-2.7734 0.0000 -2.7734", "2.7734 2.7734 0.0000"], "supercell_matrix": [[3, 6, 3], [3, 0, 3], [3, 0, -3]], "nearest_image_Å": 16.6, "means_over_directions_in_HSE06": {"optical_permittivity": 12.37, "static_permittivity": 12.4}, "masses_of_one_band_and_valley_in_HSE06": {"electron": {"density_of_states": 0.33, "harmonic_mean": 0.26}, "hole": {"density_of_states": 0.46, "harmonic_mean": 0.16}}}, "notes_on_the_results": {"notes_with_values_in_HSE06_unless_they_name_another_method": ["The search for starts, in HSE06 or r²SCAN, met a state a little under its own lowest P_Ge–Sb_Si(+2), at this charge or another, in which the host had rearranged further or another defect had formed. That state wasn't taken as a start.", "In the search for starts this pair at +2 lay above its separated parts at every Fermi level, so there it isn't bound, and would last only while they can't move."]}, "run_times": ["HSE06 relaxation and search for lower electronic states in our DFT code, 3 runs (216 atoms): 32 to 43 s each on one H100.", "HSE06 in our DFT code: both charges' relaxations, the points of both curves, and the searches for lower electronic states (216 atoms): 344 s on one H100.", "HSE06 relaxation of the perfect supercell, and band edges in the primitive cell, in our DFT code (216 atoms): 20 s on one H200.", "HSE06 electron–phonon couplings with the band edges in our DFT code (216 atoms): 309 s on one H100.", "DD-r²SCAN in our DFT code: both charges' relaxations, the points of both curves, and the searches for lower electronic states (216 atoms): 521 s on one H100.", "DD-r²SCAN relaxation of the perfect supercell, and band edges in the primitive cell, in our DFT code (216 atoms): 28 s on one H200.", "HISS in our DFT code: both charges' relaxations, the points of both curves, and the searches for lower electronic states (216 atoms): 445 s on one H100.", "HISS relaxation of the perfect supercell, and band edges in the primitive cell, in our DFT code (216 atoms): 24 s on one H200.", "r²SCAN in our DFT code: both charges' relaxations, the points of both curves, and the searches for lower electronic states (216 atoms): 3,239 s on 32 vCPUs (Intel Xeon 6975P-C).", "r²SCAN relaxation of the perfect supercell, and band edges in the primitive cell, in our DFT code (216 atoms): 45 s on 32 vCPUs (AMD EPYC)."]}